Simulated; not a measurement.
{"formula": "Mg4AgIn3", "space_group": "P4/mmm", "property": "optical response and colour of a metal", "method": {"name": "r²SCAN", "program": "dft", "known_error": "In our tests on 21 metals, its reflectance near 633 nm missed the measured one by 4 percentage points in the median, but by 19 to 28 in copper, TiN and AuAl₂, and in an earlier test by 38 in VN."}, "notes": ["The spectrum is that of independent particles, without local fields or spin–orbit coupling. The free electrons' damping isn't calculated, but taken as 0.1 eV. The transitions between bands are smeared by 0.1 eV, and their lifetimes, which would smooth peaks and dips, are left out.", "A reflectance is a flat surface's at normal incidence, and the colour is that of its mirror reflection in daylight. They and ε are means over polarisations. The film is free-standing and has that mean ε, and the sunlight is AM1.5G. The sphere is far smaller than the wavelength, and a value for a range is a mean over photon energy. The dip is the lowest clear local minimum from 390 to 750 nm, and its place is only rough.", "The lowest plasmon is taken as the first energy at which ε₁ rises through zero with an ε₂ under 2, or under 5 if that zero is sharp. The strongest peak of energy loss can lie far higher. Over 8 eV ε₁ often grazes zero, so the plasmon can be many eV wide, and another zero could have counted. Its energy hasn't been tested against measurement."], "structure": {"cell": {"a": 3.248, "c": 16.376}, "sites": [["Mg", "2g", 0, 0, 0.1034], ["Mg", "2g", 0, 0, 0.3683], ["Ag", "1c", 0.5, 0.5, 0], ["In", "1d", 0.5, 0.5, 0.5], ["In", "2h", 0.5, 0.5, 0.2362]], "relaxed_in": "r²SCAN", "starting_structure": "a calculated one from the Alexandria database"}, "values": {"unscreened_plasma_energy_of_free_electrons_eV": 8.22, "least_unscreened_plasma_energy_over_polarisations_eV": 7.27, "polarisation_of_plasmon_and_onset": "across c", "lowest_plasmon_eV": 11.13, "interband_onset_eV": null, "reflectance_percent": {"450 nm": 78, "550 nm": 86, "633 nm": 88, "650 nm": 88}, "permittivity_at_633_nm": {"ε1": -32, "ε2": 14}, "dip_in_reflectance": {"wavelength_nm": 440, "reflectance_percent": 77}, "interband_ε2": {"0.5 eV": 94, "0.75 eV": 60, "1 eV": 47, "1.25 eV": 40, "1.5 eV": 26, "2 eV": 12, "3 eV": 7.6, "5 eV": 2.1}, "plasmonic_quality_−ε1/ε2_at_633_nm": 2.3, "colour_CIELAB": {"L*": 94, "a*": 0, "b*": 5, "C*": 5}, "sunlight_absorbed_by_an_opaque_piece_percent": 14, "daylight_through_a_10_nm_film_percent": 21, "width_of_hyperbolic_range_eV": 0.0, "absorption_of_a_small_sphere_in_water_um2_per_um3": {"400 to 700 nm": 7.9, "700 to 1350 nm": 1.5}, "mean_interband_ε2_from_800_to_2500_nm": 51}, "ground_state": {"method": "r²SCAN", "program": "dft", "energy_above_hull_meV_per_atom": 12, "magnetic_order": "none"}, "notes_on_the_results": {"notes": ["The free electrons' plasma energy is 8.22 eV (8.6 across c and 7.3 along c). The plasmon is given for light polarised across c, where the crystal conducts best. With the transitions between bands, the lowest plasmon lies at 11.13 eV, where that polarisation's ε₁ rises through zero and ε₂, with the free electrons' part, is 0.30.", "For light polarised across c, the ε₂ of the transitions between bands is already over 1 at 0.3 eV, the lowest energy that is looked at, so no onset is given. A clear window, in which it stays under 1 just above the plasmon, is looked for only where the plasmon lies under 5 eV.", "At 633 nm, depending on the polarisation, it reflects 87% across c and 90% along c, a contrast of 3 points.", "The absorption of a small sphere of it in water has no strong, clear peak between 0.5 and 5 eV, but rises to 163 μm² per μm³ by 5 eV. The sphere's plasmon needs ε₁ near −3.5 and a small ε₂."]}, "run_times": {"this_property": ["r²SCAN single point with independent-particle optics (8 atoms, 507 k-points, 102 bands, k·p interpolation between the k-points): 73 s on 4 vCPUs (AMD EPYC)."]}}